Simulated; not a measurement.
{"formula": "C18H12N2O", "space_group": "Pc", "property": "orbital make-up of the electronic states", "method": {"name": "r²SCAN+rVV10, with Löwdin's projections of the states", "program": "our DFT code", "known_error": "In our tests on 61 crystals, our DFT code and VASP agreed within 0.05 eV on a centre and 1 point on a share nine times in ten, but another choice of orbitals often changes a share by 10 to 60% of itself, and typically moves a centre by 0.1 eV, or by 0.3 for an early metal's d and 0.7 for a metal's p."}, "notes": ["Our DFT code projects the states on free atoms' orbitals, made orthogonal by Löwdin's method, and our own script averages over energy, so counts and shares are approximate.", "A shell's centre is the mean energy of the middle 80% of its filled states, over all its element's atoms, and its marks are the means around their 10% and 90% points. Its count includes its share of the bonds, so a formally empty shell has one too.", "Energies are from the valence-band top, and states are counted down to −12 eV. A shell may have gaps between its marks, so its centre is a mean and needn't be a level. Weight in a distant band can pull a mark far out, and the centre too.", "The shares of the highest filled and the lowest empty state are means over any states that are degenerate with them. Those within 0.3 eV can differ, since a flatter band nearby can outweigh that state.", "The rest of the states lies in shells that aren't named, such as most elements' outer s, or in no orbital, as between the atoms.", "The remaining notes are on the crystal's structure and ground state.", "In a crystal of molecules, the gap in r²SCAN+rVV10 was typically 35 to 45% narrower than by G₀W₀ in our tests."], "caution": "Some of these results are doubtful; see the notes after them.", "structure": {"cell": {"a": 5.376, "b": 9.494, "c": 12.332, "beta": 100.55}, "sites": [["C", "2a", 0, -0.0079, 0], ["C", "2a", 0.0443, 0.1057, 0.0719], ["C", "2a", 0.1562, 0.2437, 0.3061], ["C", "2a", 0.1717, 0.3622, 0.3816], ["C", "2a", 0.2159, 0.3257, 0.6944], ["C", "2a", 0.2491, 0.2148, 0.7674], ["C", "2a", 0.376, 0.4566, 0.1222], ["C", "2a", 0.4002, 0.4325, 0.7005], ["C", "2a", 0.4696, 0.2073, 0.8485], ["C", "2a", 0.5546, 0.3533, 0.128], ["C", "2a", 0.6187, 0.4275, 0.7855], ["C", "2a", 0.6504, 0.3118, 0.8579], ["C", "2a", 0.6604, 0.0845, 0.5893], ["C", "2a", 0.7041, 0.0287, 0.162], ["C", "2a", 0.7645, 0.3514, 0.2154], ["C", "2a", 0.8003, 0.4604, 0.2937], ["C", "2a", 0.807, 0.1026, 0.5083], ["C", "2a", 0.8956, 0.1235, 0.1517], ["H", "2a", 0.1162, 0.0216, 0.4376], ["H", "2a", 0.0486, 0.3319, 0.6302], ["H", "2a", 0.109, 0.1317, 0.761], ["H", "2a", 0.1924, 0.1808, 0.0662], ["H", "2a", 0.2131, 0.4554, 0.0554], ["H", "2a", 0.3365, 0.3635, 0.4478], ["H", "2a", 0.4994, 0.1165, 0.9029], ["H", "2a", 0.5377, 0.2722, 0.0658], ["H", "2a", 0.5093, 0.1576, 0.596], ["H", "2a", 0.5881, 0.0452, 0.2242], ["H", "2a", 0.7664, 0.1892, 0.4506], ["H", "2a", 0.8204, 0.3059, 0.9202], ["O", "2a", 0.3146, 0.1489, 0.3146], ["N", "2a", 0.0054, 0.4616, 0.3775], ["N", "2a", 0.9389, 0.2429, 0.225]], "relaxed_in": "r²SCAN+rVV10", "starting_structure": "a measured one from the Crystallography Open Database"}, "values": {"filled_shells": {"C 2p": {"electrons_per_atom": 2.7, "centre_eV": -4.9, "lower_mark_eV": -9.6, "upper_mark_eV": -1.1}, "H 1s": {"electrons_per_atom": 0.7, "centre_eV": -5.81, "lower_mark_eV": -9.8, "upper_mark_eV": -3.1}, "O 2p": {"electrons_per_atom": 4.6, "centre_eV": -3.18, "lower_mark_eV": -6.4, "upper_mark_eV": -0.6}, "N 2p": {"electrons_per_atom": 3.3, "centre_eV": -5.12, "lower_mark_eV": -10.6, "upper_mark_eV": -1.0}}, "shares_within_0.3_eV_of_the_valence_band_top_percent": {"C 2p": 81, "O 2p": 13, "N 2p": 5, "the rest": 1}, "shares_within_0.3_eV_of_the_conduction_band_bottom_percent": {"C 2p": 63, "N 2p": 29, "O 2p": 5, "the rest": 3}, "shares_of_the_highest_filled_state_percent": {"C 2p": 81, "O 2p": 12, "N 2p": 5, "the rest": 1}, "shares_of_the_lowest_empty_state_percent": {"C 2p": 65, "N 2p": 27, "O 2p": 4, "the rest": 4}}, "ground_state": {"method": "r²SCAN+rVV10", "program": "our DFT code", "energy_above_hull_meV_per_atom": 199, "magnetic_order": "none"}, "notes_on_the_results": {"notes": ["What a shell has below the lowest energy that is counted, as in the 2s bands of N, O and F, is left out, so its count can be short. That limit may run through a band here, so the marks and centres of N 2p may depend on it.", "The remaining notes are on the crystal's structure and ground state.", "Its volume ends 6% smaller than in the measured structure from which it began. The calculation leaves out thermal and zero-point expansion."]}, "run_times": {"this_property": ["Our DFT code, r²SCAN+rVV10 single point with density of states (66 atoms, 45 k-points, 330-point k-mesh for the density of states): 5.0 min on 16 vCPUs (Intel Xeon)."]}}